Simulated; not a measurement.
{"formula": "IrAs0.75P2.25", "space_group": "Im-3", "property": "random alloy", "of": {"alloy": "Ir(As1-xPx)3", "x": 0.75}, "method": {"name": "r²SCAN on a special quasirandom cell of 112 atoms, at 0 K and without the entropy of mixing; the gap is HSE06's without spin–orbit coupling, self-consistent on one k-point, plus what a dense mesh adds in the end members, and with degenerate band edges averaged", "program": "The DFT code, and icet 4.0 for the arrangement", "known_error": "In our tests on nine compounds of Pd, Pt or Ir without moments, none an oxide, fluoride or chloride, HSE06 missed the measured gap by 0.3 eV on average, either way; in 15 alloys, mostly of tetrahedral semiconductors, its bowing was 0.2 eV off on average."}, "notes": ["The distances are means over each shared site's 4 nearest atoms.", "Coordinates of k are in the reciprocal axes of the conventional cell."], "values": {"band_gap_eV": 0.75, "band_gap_with_spin_orbit_eV": null, "gap_type": "indirect", "valence_top_at": "Γ", "conduction_bottom_at": "near k = (0.28, 0, 0)", "least_direct_gap_eV": 1.16, "gaps_to_the_conduction_edge_at_other_points_eV": {"P": 0.98, "H": 1.09}, "bowing_at_this_x_eV": 0.03, "end_members_gaps_in_this_structure_eV": {"IrAs3": 0.76, "IrP3": 0.72}, "mixing_energy_meV_per_atom": 24.3, "interaction_parameter_eV_per_shared_site": 0.173, "formation_energy_eV_per_atom": -0.659, "density_g_per_cm3": 7.77, "volume_Å3_per_atom": 17.0, "volume_above_vegards_law_percent": 0.1, "mean_nearest_neighbour_distances_Å": {"Ir–As": 2.43, "Ir–P": 2.36, "As–As": 2.44, "As–P": 2.38, "P–P": 2.32}}, "structure": {"cell": {"a": 8.163}, "sites": [["Ir", "8c", 0.25, 0.25, 0.25], [{"As": 0.25, "P": 0.75}, "24g", 0, 0.1408, 0.3524]], "relaxed_in": "r²SCAN", "starting_structure": "one between the relaxed IrAs3 and IrP3, both begun in the structure of IrAs3, which is a measured one from the Crystallography Open Database"}, "ground_state": {"method": "r²SCAN", "program": "dft", "energy_above_hull_meV_per_atom": 24}, "notes_on_the_results": {"notes": ["The gap with spin–orbit coupling has no value, since an end member's gap in r²SCAN is too narrow for the coupling's change to be told. Taken as it stands, the coupling's change of 0.06 eV would give 0.81 eV.", "The bowing is of the gap from Γ to near k = (0.28, 0, 0), which is 0.87 eV in IrAs3 and 0.72 in IrP3.", "The structure is the supercell's average, in IrAs3's symmetry, and the atoms lie up to 0.11 Å from its sites. A learned potential took the relaxation's first steps, and DFT finished it.", "The formation energy is relative to fcc Ir, black P (measured enthalpies usually start from red P or else from white P, which lies higher) and black As (not its usual form)."]}, "run_times": {"this_property": ["r²SCAN single point, 6 runs (16 atoms): from 6 s (32 k-points, light settings) to 23 s (5×5×5 k-mesh) on 4 vCPUs, summing to 80 s.", "r²SCAN relaxation (16 atoms, 4×4×4 k-mesh, 5 steps): 26 s on 4 vCPUs (Intel Xeon).", "r²SCAN single point with band energies (16 atoms, 5×5×5 k-mesh, bands at 35 k-points): 6 s on 16 vCPUs (AMD EPYC).", "r²SCAN single point with band energies, 2 runs (16 atoms, 5×5×5 k-mesh, bands at 2 k-points): 16 to 18 s each on 4 vCPUs (Intel Xeon).", "r²SCAN+SOC single point with band energies, 2 runs (16 atoms, 32 k-points): 11 s (with a search for the band edges over many further k-points) and 17 s (bands at 7 k-points) on 16 vCPUs (AMD EPYC).", "The learned potential PET-MAD, first guess at the structure, which DFT may not use (16 atoms): 13 s on 4 vCPUs (AMD EPYC).", "r²SCAN single point, 6 runs (16 atoms): from 8 s (4×4×4 k-mesh, spin-polarised, light settings) to 19 s (56 k-points) on 4 vCPUs (AMD EPYC), summing to 70 s.", "r²SCAN relaxation, 2 runs (5 steps): 6 s (16 atoms, 5×5×5 k-mesh) and 1.8 min (112 atoms, 2×2×2 k-mesh) on 16 vCPUs (AMD EPYC).", "r²SCAN single point with band energies, 6 runs (16 atoms): from 6 s (7 k-points, bands at 4 k-points) to 13 s (5×5×5 k-mesh, bands at 19 k-points) on 4 vCPUs (AMD EPYC), summing to 66 s.", "r²SCAN single point with band energies (112 atoms, 1 k-point, bands at 15 k-points): 2.4 min on 16 vCPUs (AMD EPYC).", "The learned potential PET-MAD, relaxations of the shaken end members, with the choice of their supercell (112 atoms): 34 s on 4 vCPUs (AMD EPYC).", "HSE06 single point with band energies, 4 runs (16 atoms, bands at 4 k-points): from 23 s (4×4×4 k-mesh) to 43 s (7 k-points) on 16 vCPUs (AMD EPYC), summing to 2.2 min.", "icet and the learned potential PET-MAD, search for a special quasirandom structure, and its relaxation to start DFT from (112 atoms): 47 s on 4 vCPUs (AMD EPYC).", "r²SCAN+SOC single point with band energies, 2 runs (16 atoms, 7 k-points, bands at 4 k-points): 16 to 29 s each on 4 vCPUs (AMD EPYC).", "HSE06 single point with unfolded bands (112 atoms, 1 k-point, bands at 4 k-points): 81 min on 16 vCPUs (AMD EPYC).", "Together these used 24 vCPU-hours.", "Of these, the runs added for a random alloy's supercell (methods run: r²SCAN, a learned potential, HSE06, r²SCAN+SOC) used 24 vCPU-hours.", "A calculation may also rest on runs that weren't added for it.", "Its runs, timed or not, include those on its pure end members."]}}